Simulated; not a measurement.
{"formula": "Li2Cu2PuS4", "space_group": "C2/m", "property": "refractive index and optical absorption", "method": {"name": "r²SCAN by independent particles, moved to HSE06's gap, without excitons, local fields, phonons or spin–orbit coupling", "program": "dft", "known_error": "We have no test on magnets, and in our tests on 54 other crystals with direct gaps over 1.2 eV, it missed the refractive index measured below the gap by 3% on average."}, "notes": ["Spin–orbit coupling, which is left out, splits a partly filled f shell, and may change the gap and this spectrum markedly.", "The onsets share the error of HSE06's gap. We have no test on such magnets, and in our tests on four magnetic dioxides of actinides HSE06 missed the measured gap by 0.3 eV on average.", "Coordinates of k are in the reciprocal axes of the conventional cell.", "The remaining notes are on the crystal's structure and ground state.", "A partly filled 5f shell has several states in r²SCAN, and a calculation can end in one that is up to 0.1 eV per atom above the lowest, with another gap and another ranking of the magnetic orders.", "r²SCAN puts the filled 5f levels of plutonium too high and the empty ones too low, so the real gap may be much wider than r²SCAN's.", "r²SCAN can choose the wrong magnetic order, or give one to a crystal that really has none."], "caution": "Some of these results are doubtful; see the notes after them.", "structure": {"cell": {"a": 14.22, "b": 3.776, "c": 7.441, "beta": 123.17}, "sites": [["Li", "4i", 0.1431, 0, 0.5573], ["Cu", "4i", 0.3235, 0, 0.0324], ["Pu", "2a", 0, 0, 0], ["S", "4i", 0.2255, 0, 0.2021], ["S", "4i", 0.4865, 0, 0.7263]], "relaxed_in": "r²SCAN", "starting_structure": "a calculated one from the Open Quantum Materials Database"}, "values": {"refractive_index_at_long_wavelengths": 2.93, "electronic_permittivity": 8.57, "refractive_index_at_589_nm": 2.33, "refractive_index_at_589_nm_by_polarisation": {"at 19° from a": 2.41, "along b": 2.19, "at 14° from c": 2.55}, "birefringence_at_long_wavelengths": 0.828, "birefringence_at_589_nm": 0.356, "abbe_number": null, "onset_of_direct_absorption_at_1_per_μm_eV": 1.15, "onset_above_band_gap_eV": 0.28, "onset_of_direct_absorption_at_10_per_μm_eV": 1.4, "direct_absorption_at_589_nm_per_μm": 20, "efficiency_of_an_ideal_solar_cell_0.5_μm_thick_by_direct_absorption_percent": 22.9}, "ground_state": {"method": "r²SCAN", "program": "dft", "energy_above_hull_meV_per_atom": 20, "magnetic_order": "ferromagnetic", "kind_of_order_is_decided_in_this_method": false}, "notes_on_the_results": {"notes": ["Every transition is moved up by 0.61 eV, which makes the least direct gap 1.04 eV, as in HSE06. The band gap in HSE06 is 0.88 eV, and without phonons nothing is absorbed between the two.", "The transition across r²SCAN's least direct gap, at the zone-boundary point k = (1, 0, 0), is forbidden or nearly so: its Kane energy 2|p|²/m is under 0.01 eV. The first transition at that point whose mean Kane energy is 1 eV or more lies 1.53 eV higher.", "Some polarisation reaches 1 per μm at 1.13 eV, and at 1.24 eV all of them do, a spread of 0.10 eV. The first polarisation lies nearly perpendicular to the bc plane and the last at 11° from c, 84° apart.", "Up to 8 eV, the mean ε₂, smoothed by 0.1 eV, has peaks of 7.2 at 1.8 eV, 3.6 at 3.0 eV and 5.7 at 4.8 eV.", "Light of 589 nm lies above the direct gap, so the index there is the real part of a complex one, which we haven't tested and which can change fast with the wavelength. The mean index rises by 0.0348 from 656 to 486 nm, for an Abbe number of 37.9, which doesn't count, since the crystal absorbs at or near those wavelengths.", "Sunlight (AM1.5G) offers 52.1 mA/cm² above the band gap of 0.88 eV, of which a film 500 nm thick on a mirror, with no reflection at its front, absorbs 42.6 by direct transitions. With only the radiative loss of a perfect absorber with that gap, a film's efficiency would be 22.9%. That is as uncertain as the absorption near the edge.", "The shift exceeds the gap that it corrects, so the strength of the absorption near the edge is uncertain. Where that absorption is strong, the index is uncertain too, even at long wavelengths. In a magnet one shift for all transitions is crude, and those within an ion's own shell, which colour many such crystals, are missing. With Pu, spin–orbit coupling could lower the edge by anything from almost nothing to about 1.2 eV, and no value from this spectrum is corrected for that. If p, d or f levels of Pu form a band edge, spin–orbit coupling mixes them, which can brighten a weak or forbidden transition, though not one that parity forbids, and can shrink the spread between polarisations. r²SCAN misplaces the f levels of Pu, so the transitions from or to them are unreliable.", "The remaining notes are on the crystal's structure and ground state.", "The ground state's moments on plutonium are the spins alone, without the orbital moments that spin–orbit coupling brings. The real moments on plutonium, and their order, may be quite different, or they may vanish.", "The magnetic order is undecided, since the states that were compared may fill their orbitals differently."]}, "run_times": {"this_property": ["HSE06 single point with band energies, 2 runs (9 atoms, 54 k-points, bands at 8 k-points, spin-polarised): 6.8 to 11 min each on 16 vCPUs (Intel Xeon).", "PBEsol+U single point, 2 runs (9 atoms, 16 k-points, spin-polarised): 12 to 22 s each on 4 vCPUs (Intel Xeon).", "PBEsol+U search for the lowest filling of the orbitals (9 atoms, 16 k-points, spin-polarised, light settings): 1.8 min on 4 vCPUs (Intel Xeon).", "r²SCAN single point with independent-particle optics, 2 runs (9 atoms, 240 k-points, spin-polarised): 41 s (1 k-point for the optics, 24 empty bands) and 3.0 min (46 empty bands, k·p interpolation between the k-points) on 16 vCPUs (Intel Xeon).", "Together these used 5.9 vCPU-hours."]}}